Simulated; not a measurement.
{"formula": "LaPd4As2", "space_group": "Cmmm", "property": "relaxed structure and formation energy", "method": {"name": "r²SCAN", "program": "dft", "known_error": "On compounds other than oxides and halides in our tests, it missed measured formation enthalpies by 0.06 eV per atom and volumes by 1.6% on average. Its competing phases and elements may have used any of our builds. Put on one zero, their energies agreed within 0.13 meV per atom in nine of ten, but about one magnetic run in fifty ended in another state."}, "notes": ["A learned potential took the relaxation's first steps, and DFT finished it. No distortion of lower symmetry was looked for, except any that an order of spins or orbitals brings, so the crystal may be unstable against one.", "The hull is built from a list of measured and predicted phases of these elements, in the same method. Most of those were relaxed by a learned potential and then loosely by DFT, which in a few left the potential's cell as it was.", "In our tests the cohesive energies of 22 transition metals missed by 0.4 eV per atom on average, and a compound carries its elements' errors in proportion.", "The states at the Fermi level are averaged over about 0.1 eV.", "A label such as Pd1 counts that element's sites, in the structure's order.", "The formation energy is relative to double hcp La, fcc Pd (ferromagnetic in r²SCAN, unlike the real metal; the moments lower that metal by about 10 meV per Pd atom) and black As (not its usual form)."], "structure": {"cell": {"a": 4.375, "b": 13.179, "c": 4.456}, "sites": [["La", "2a", 0, 0, 0], ["Pd", "4i", 0, 0.3207, 0], ["Pd", "4j", 0, 0.1821, 0.5], ["As", "4j", 0, 0.4015, 0.5]], "relaxed_in": "r²SCAN", "before_relaxation": {"source": "a calculated one from the Alexandria database", "space_group": "Cmmm", "cell": {"a": 4.38, "b": 13.457, "c": 4.437}, "sites": [["La", "2a", 0, 0, 0], ["Pd", "4i", 0, 0.3206, 0], ["Pd", "4j", 0, 0.1815, 0.5], ["As", "4j", 0, 0.4039, 0.5]]}}, "values": {"formation_energy_eV_per_atom": -0.772, "energy_above_hull_meV_per_atom": 56, "cohesive_energy_eV_per_atom": 4.5, "band_gap_eV": 0.0, "states_at_fermi_level_per_eV_per_atom": 0.42, "unenhanced_sommerfeld_coefficient_mJ_per_K2_per_mol_of_atoms": 0.99, "density_g_per_cm3": 9.23, "volume_Å3_per_atom": 18.35, "magnetic_order": "none", "dimensions_of_bonding": 3, "is_polar": false, "nearest_neighbours_Å": {"Pd–As": 2.45, "La–Pd": 3.22}, "neighbours": {"La": "8 Pd (4 at 3.22 and 4 at 3.27 Å) and 8 As at 3.38 Å", "Pd1": "2 As at 2.47 Å (129° apart), 8 Pd (2 at 2.87, 2 at 2.88 and 4 at 3.12 Å) and 2 La at 3.22 Å", "Pd2": "3 As (2 at 2.45 and 1 at 2.89 Å, the nearest two 127° apart), 8 Pd (2 at 2.83, 2 at 2.88 and 4 at 3.12 Å) and 2 La at 3.27 Å", "As": "5 Pd (2 at 2.45, 2 at 2.47 and 1 at 2.89 Å), 1 As at 2.60 Å and 4 La at 3.38 Å"}, "lowest_mixture_of_other_formulas": [{"formula": "LaPd3As2", "space_group": "C2/m", "share_of_atoms": 0.545, "formation_energy_eV_per_atom": -0.926, "structure_is_by_analogy": true}, {"formula": "La2Pd21As6", "space_group": "Fm-3m", "share_of_atoms": 0.377, "formation_energy_eV_per_atom": -0.547, "structure_is_by_analogy": true}, {"formula": "LaPdAs", "space_group": "P6_3/mmc", "share_of_atoms": 0.078, "formation_energy_eV_per_atom": -1.398, "structure_is_from": "the Materials Project"}], "energy_above_that_mixture_meV_per_atom": 47}, "notes_on_the_results": {"notes": ["Through its 8 As, La shares faces with 4 La, edges with 4 La and 8 Pd, and corners with 24 Pd. Through its 2 As, Pd1 shares edges with 2 La, and corners with 4 La and 8 Pd (Pd–As–Pd 64 to 129°). Through its 3 As, Pd2 shares edges with 2 La and 2 Pd, and corners with 8 La and 8 Pd (Pd–As–Pd 64 to 127°).", "The crystal lies 56 meV per atom above another structure of this formula, one from Alexandria in space group P4_2/mnm. That structure has a formation energy of −0.829 eV per atom and 17.8 Å³ per atom, and is listed with 14 atoms in its primitive cell. On its own mesh of k-points, that structure's gap is zero in r²SCAN.", "No lower state came from starting with parallel spins."]}, "run_times": {"relaxation_and_ground_state": ["The learned potential PET-MAD, first guess at the structure, which DFT may not use (7 atoms): 8 s on 4 vCPUs (AMD EPYC).", "r²SCAN single point, 5 runs (7 atoms): from 8 s (240 k-points, spin-polarised, light settings) to 40 s (672 k-points) on 4 vCPUs, summing to 95 s.", "r²SCAN relaxation (7 atoms, 288 k-points, 6 steps): 20 s on 16 vCPUs (Intel Xeon).", "r²SCAN single point with band energies (7 atoms, 324 k-points, bands at 286 k-points): 18 s on 16 vCPUs (Intel Xeon).", "Together these used 17 vCPU-minutes."]}}